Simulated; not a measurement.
{"formula": "Y2CoPtSi4", "space_group": "Amm2", "property": "relaxed structure and formation energy", "method": {"name": "r²SCAN", "program": "dft", "known_error": "On alloys and other crystals with few anions or none in our tests, it missed measured formation enthalpies by 0.05 eV per atom and volumes by 1.5% on average. Its competing phases and elements may have used any of our builds. Put on one zero, their energies agreed within 0.13 meV per atom in nine of ten, but about one magnetic run in fifty ended in another state."}, "notes": ["A learned potential took the relaxation's first steps, and DFT finished it. No distortion of lower symmetry was looked for, except any that an order of spins or orbitals brings, so the crystal may be unstable against one.", "The values with spin–orbit coupling rest on a further run, with no atom moved. All the others leave it out.", "The hull is built from a list of measured and predicted phases of these elements, in the same method. Most of those were relaxed by a learned potential and then loosely by DFT, which in a few left the potential's cell as it was.", "In our tests the cohesive energies of 22 transition metals missed by 0.4 eV per atom on average, and a compound carries its elements' errors in proportion.", "The states at the Fermi level are averaged over about 0.1 eV.", "A label such as Y1 counts that element's sites, in the structure's order.", "The formation energy is relative to hcp Y (ferromagnetic in r²SCAN, unlike the real metal; the moments lower that metal by about 40 meV per Y atom), ferromagnetic fcc Co (lower in r²SCAN than its usual form), fcc Pt and diamond Si.", "Our list of phases has no other structure of this formula, so none was compared.", "r²SCAN puts the magnetic metals Cr, Fe and Co too low in energy beside many of their compounds, so one that has been made can seem unstable, most of all where that element is among its competing phases. In our tests, the formation energies of CoSb, Co₂P, Zr₂Co, HfCo₂, FeGe, FeSi and Cr₃Si lay about 0.1 to 0.2 eV per atom above measured ones, but those of Pt's alloys with Cr or Fe (CrPt₃, FePt, FePt₃ and Fe₃Pt) lay about as far below."], "structure": {"cell": {"a": 4.048, "b": 4.066, "c": 16.562}, "sites": [["Y", "2a", 0, 0, 0], ["Y", "2b", 0.5, 0, 0.2099], ["Co", "2a", 0, 0, 0.7824], ["Pt", "2b", 0.5, 0, 0.4283], ["Si", "2a", 0, 0, 0.3459], ["Si", "2a", 0, 0, 0.6483], ["Si", "2b", 0.5, 0, 0.5705], ["Si", "2b", 0.5, 0, 0.8455]], "relaxed_in": "r²SCAN", "before_relaxation": {"source": "a calculated one from the Open Quantum Materials Database", "space_group": "Amm2", "cell": {"a": 4.102, "b": 4.064, "c": 16.543}, "sites": [["Y", "2a", 0, 0, 0], ["Y", "2b", 0.5, 0, 0.2077], ["Co", "2a", 0, 0, 0.7812], ["Pt", "2b", 0.5, 0, 0.4268], ["Si", "2a", 0, 0, 0.345], ["Si", "2a", 0, 0, 0.6462], ["Si", "2b", 0.5, 0, 0.5702], ["Si", "2b", 0.5, 0, 0.8432]]}}, "values": {"formation_energy_eV_per_atom": -0.9, "energy_above_hull_meV_per_atom": 36, "cohesive_energy_eV_per_atom": 5.57, "band_gap_eV": 0.0, "states_at_fermi_level_per_eV_per_atom": 0.41, "unenhanced_sommerfeld_coefficient_mJ_per_K2_per_mol_of_atoms": 0.97, "density_g_per_cm3": 6.63, "volume_Å3_per_atom": 17.04, "magnetic_order": "none", "formation_energy_with_spin_orbit_eV_per_atom": -0.897, "band_gap_with_spin_orbit_eV": 0.0, "states_at_fermi_level_with_spin_orbit_per_eV_per_atom": 0.41, "dimensions_of_bonding": 3, "is_polar": true, "nearest_neighbours_Å": {"Co–Si": 2.22, "Pt–Si": 2.36, "Y–Si": 3.03}, "neighbours": {"Y1": "10 Si (4 at 3.10, 2 at 3.19 and 4 at 3.26 Å) and 4 Pt at 3.11 Å", "Y2": "10 Si (4 at 3.03, 4 at 3.04 and 2 at 3.08 Å) and 4 Co at 3.11 Å", "Co": "5 Si (1 at 2.22, 2 at 2.28 and 2 at 2.29 Å) and 4 Y at 3.11 Å", "Pt": "5 Si (1 at 2.36, 2 at 2.44 and 2 at 2.45 Å) and 4 Y at 3.11 Å", "Si1 and Si4": "2 Co at 2.28 to 2.29 Å, 2 Pt at 2.44 to 2.45 Å, 4 Si at 2.87 Å and 4 Y at 3.03 to 3.26 Å", "Si2": "1 Co at 2.22 Å, 2 Si at 2.40 Å and 6 Y (4 at 3.04 and 2 at 3.19 Å)", "Si3": "1 Pt at 2.36 Å, 2 Si at 2.40 Å and 6 Y (2 at 3.08 and 4 at 3.10 Å)"}, "shortest_distances_of_other_pairs_Å": {"Co–Pt": 3.75}, "lowest_mixture_of_other_formulas": [{"formula": "Y2PtSi3", "space_group": "P6/mmm", "share_of_atoms": 0.75, "formation_energy_eV_per_atom": -1.089, "structure_is_by_analogy": true}, {"formula": "CoSi", "space_group": "P2_13", "share_of_atoms": 0.25, "formation_energy_eV_per_atom": -0.479, "structure_is_from": "the Materials Project"}], "energy_above_that_mixture_meV_per_atom": 36}, "notes_on_the_results": {"notes": ["No lower state came from starting with parallel or opposed spins."]}, "run_times": {"relaxation_and_ground_state": ["The learned potential PET-OMat, first guess at the structure, which DFT may not use (8 atoms): 11 s on 4 vCPUs (AMD EPYC).", "r²SCAN single point, 7 runs (8 atoms): from 13 s (288 k-points, light settings) to 28 s (630 k-points) on 4 vCPUs (AMD EPYC), summing to 2.3 min.", "r²SCAN single point, 4 runs (16 atoms, spin-polarised, light settings): from 11 s (140 k-points) to 22 s (144 k-points) on 16 vCPUs (AMD EPYC), summing to 67 s.", "r²SCAN relaxation, 2 runs (8 atoms, 5 steps): 10 s (270 k-points) and 18 s (630 k-points) on 16 vCPUs (AMD EPYC).", "r²SCAN single point with band energies (8 atoms, 320 k-points, bands at 274 k-points): 10 s on 16 vCPUs (AMD EPYC).", "r²SCAN single point with density of states (8 atoms, 189 k-points, 1,512-point k-mesh for the density of states): 11 s on 16 vCPUs (AMD EPYC).", "r²SCAN+SOC single point with density of states (8 atoms, 189 k-points, 1,512-point k-mesh for the density of states): 29 s on 16 vCPUs (AMD EPYC).", "Together these used 49 vCPU-minutes."]}}